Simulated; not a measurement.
{"formula": "Ba4AuBi2As2", "space_group": "C2/m", "property": "Mössbauer parameters", "of": {"nucleus": "197Au"}, "method": {"name": "r²SCAN+rVV10", "program": "dft", "known_error": "Those of linear gold(I) were 11 to 38% too small, and those of square-planar gold(III) up to 1.9 mm/s off, most of all where the measured one is near zero."}, "notes": ["Spin–orbit coupling is left out, which can move the gradients at and beside Au and Bi. In our tests it moved some heavy elements' by next to nothing, and Bi's in Bi₂Se₃ by over half.", "The line was fitted to shifts from −1.47 to +2.45 mm/s, so one outside that range may be further off."], "structure": {"cell": {"a": 13.019, "b": 9.099, "c": 5.36, "beta": 94.6}, "sites": [["Ba", "8j", 0.1414, 0.2359, 0.732], ["Au", "2a", 0, 0, 0], ["Bi", "4i", 0.4336, 0, 0.7562], ["As", "4i", 0.172, 0, 0.2421]], "relaxed_in": "r²SCAN+rVV10", "starting_structure": "a calculated one from the Alexandria database"}, "values": {"sites": {"Au": {"isomer_shift_mm_per_s": null, "quadrupole_splitting_mm_per_s": -6.78, "Vzz_1e21_V_per_m2": -63.9, "asymmetry": 0.08, "Vzz_axis": "towards a neighbouring As"}}}, "ground_state": {"method": "r²SCAN+rVV10", "program": "dft", "energy_above_hull_meV_per_atom": 103, "magnetic_order": "none"}, "notes_on_the_results": {"notes": ["The parameters are for atoms at rest. Velocities are for the γ ray of 77.3 keV. The splitting has the sign of eQVzz, for the ground level's tabulated quadrupole moment Q of +547 mb (Stone, IAEA, INDC(NDS)-0833, 2021).", "At Au the isomer shift comes out as +5.70 mm/s.", "By Löwdin's projections in the DFT code, Au's d orbitals hold 9.62 electrons, and dxy + dx²−y² − (dxz + dyz)/2 − dz² is +0.14, with z along the axis of Vzz. These counts move charge from anions to cations, so they compare only between sites with like neighbours, and to about 0.03 electron. A positive imbalance makes Vzz more positive, but uneven p orbitals, which aren't counted, often outweigh it.", "The isomer shift is against a source in Pt, from the density at the nucleus by a straight line that is fitted to the measured shifts of 12 sites. It misses those by nearly a fifth of their range, so the shift isn't given as a value."]}, "run_times": {"this_property": ["r²SCAN+rVV10 single point with electric field gradients (9 atoms, 1,296 k-points): 98 s on 16 vCPUs (Intel Xeon).", "r²SCAN+rVV10 single point with electric field gradients on a coarser k-mesh as a check (9 atoms, 588 k-points): 49 s on 4 vCPUs (Intel Xeon).", "r²SCAN+rVV10 single point (9 atoms, 288 k-points): 18 s on 16 vCPUs (AMD EPYC).", "Together these used 34 vCPU-minutes."]}}